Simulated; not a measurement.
{"material": "amorphous SiO₂/largely crystalline HfO₂ with an oxide layer of 75% Nb and 25% Y", "family": "dipole layers between amorphous silica and largely crystalline hafnia", "design": {"dopant": "Y", "codopant": "Nb", "share": 75}, "added_cations_1e14_per_cm2": {"Nb": 5.44, "Y": 1.81}, "method": "Learned potentials made this structure. NEP89 quenched the two films, and PET-MAD relaxed them, and then, with every mass set to 25 u, melted the middle of the stack at 5000 K, held it at 3200 K for 4.5 ps, cooled it to 1400 K in 9 ps and then to 100 K, and relaxed it. r²SCAN at 500 eV (PAW, Γ point, dipole correction) then relaxed it for up to 12 steps, towards 0.12 eV/Å. Atoms tagged 0 stayed where the potentials put them, and those tagged 2 moved as one body. The undoped stacks' and crystalline oxides' values were calculated beforehand in the DFT code, with the same PAW files. A threshold shift is the vacuum step of a blank, which is the same stack with a layer of HfO₂, less this stack's.", "check_against_measurements": "This method missed its check: for six elements, differences between mean shifts were 0.32 V off, where 0.25 was allowed and predicting no change gives 0.44. That supports a large change's direction, and not its size. The other quantities are unchecked. No measured shift was compared for Nb. Measured with Y alone, in other stacks: −0.14 V for 0.1 nm of its oxide, and −0.22 V for 0.7 nm (Zheng et al., IEEE Transactions on Electron Devices, 2022).", "limits": "There is no silicon channel, gate metal or fixed charge, and the layer was put at the interface by hand. The potentials have no explicit long-range electrostatics. PET-MAD's energies favour large dipoles more than r²SCAN's do, so it probably exaggerates differences between layers. The slab's free faces can set its gap. The melt's height is fixed by an assumed volume for each oxide, which the added thickness mostly repeats.", "note": "This is one small glass. Its step scatters from glass to glass by 0.6 to 1.2 V, depending on the layer, so only the mean of many is a prediction. A state's shares are as the DFT code divides it among the atoms, and another division would give other shares.", "zero_of_the_shifts": "The blank only adds HfO₂ to HfO₂, which should shift nothing, yet its vacuum step lies 0.26 ± 0.05 V from that of the stack with no layer, for an unknown cause. So the zero of these shifts is unsure by about that much, and those from the blank were mostly more negative than the measured ones. This layer's mean shift is negative from the blank and positive from the stack with no layer, so the calculation doesn't show which way it moves a threshold.", "threshold_shift_of_all_cells_V": {"mean": -0.268, "standard_error": 0.062, "cells": 126, "mean_from_the_stack_with_no_layer": 0.007}, "r2SCAN": {"vacuum_step_hafnia_less_silica_eV": 0.513, "slab_gap_eV": 2.635, "highest_filled_state_shares": {"Si": 0.0, "O": 0.95, "Hf": 0.05, "Nb": 0.0, "Y": 0.0}, "lowest_empty_state_shares": {"Si": 0.01, "O": 0.32, "Hf": 0.03, "Nb": 0.63, "Y": 0.0}, "threshold_shift_V": -2.129, "largest_force_left_eV_per_angstrom": 0.11, "dopants": {"Nb": {"effective_coordination_number": 4.67, "oxygen_bond_angstrom": 1.925, "share_of_its_oxygens_on_Si": 0.17, "share_of_its_oxygens_on_Hf": 0.7}, "Y": {"effective_coordination_number": 5.5, "oxygen_bond_angstrom": 2.271, "share_of_its_oxygens_on_Si": 0.33, "share_of_its_oxygens_on_Hf": 0.58}}, "Si_O_Si_bridges": 44, "oxygens_on_one_Si": 7, "O_O_bonds": 0}, "structure_from_the_learned_potentials": {"cell_angstrom": [10.5, 10.5, 30.0], "elements": "Si O Si O O O O O O Si O O O O Si Si O Si O Si O O O O Si O Si Si O O Si O O Si Si Si O O O Si O Si O O O Si Si Si Si O O O O O O O O O O O Si Si O O Si O O Si O O O O Hf O O O O O O O O O O O Hf Hf Hf O Hf O O O O O Hf Hf O O Hf O Hf O O O Hf O O O O Hf Hf O O Hf O O O O Hf Hf O O Hf Hf O O Hf O O Hf O O O Hf Hf O O O Hf O Hf O Hf O Nb Nb Nb Y O O O O O O O Y O Nb Nb O O O O O O O O O Nb O", "tags": "11101010110010101110000110000110000010011010110111100110111000100001110011112122211211121222111221212222121122212221211121121112211112211221222211111111111111111111111111", "positions_angstrom": [[5.406, 9.667, 11.487], [10.263, 0.948, 10.407], [2.528, 9.298, 11.566], [9.895, 1.526, 6.358], [5.801, 2.866, 12.591], [2.95, 8.216, 5.636], [3.994, 9.321, 12.284], [3.954, 6.67, 9.061], [8.576, 1.322, 12.494], [9.058, 0.298, 11.339], [7.539, 0.433, 5.589], [5.524, 9.154, 5.561], [1.375, 8.268, 12.081], [8.316, 4.594, 8.001], [10.345, 8.055, 11.484], [4.426, 3.384, 8.884], [0.623, 2.196, 13.185], [7.256, 4.244, 9.237], [1.634, 2.708, 10.708], [0.412, 2.685, 6.901], [1.203, 8.597, 7.547], [1.874, 0.763, 8.525], [1.94, 2.366, 6.485], [7.666, 5.337, 10.4], [8.913, 5.218, 11.467], [10.326, 4.081, 6.336], [7.068, 9.426, 6.031], [8.041, 10.284, 8.631], [0.317, 2.795, 8.53], [5.413, 8.679, 10.193], [1.849, 1.852, 12.233], [9.375, 7.399, 7.581], [2.1, 6.208, 7.13], [9.219, 7.242, 5.964], [4.06, 9.236, 6.29], [2.875, 1.327, 7.335], [8.455, 8.855, 14.868], [3.12, 4.274, 8.555], [8.546, 5.795, 5.639], [4.56, 3.135, 13.589], [6.641, 9.332, 12.454], [1.636, 7.568, 6.357], [9.53, 6.697, 11.895], [5.764, 4.244, 8.53], [7.098, 2.851, 10.184], [5.828, 2.315, 11.072], [8.265, 1.59, 6.466], [4.135, 8.271, 9.287], [1.137, 4.511, 10.917], [4.481, 2.977, 10.43], [7.909, 10.344, 10.233], [0.289, 7.352, 5.431], [3.415, 0.221, 6.292], [10.058, 4.396, 10.649], [2.826, 8.904, 10.021], [9.588, 9.929, 8.295], [5.767, 7.151, 14.2], [5.508, 0.726, 11.062], [9.572, 9.394, 11.967], [7.849, 1.303, 8.045], [10.303, 8.498, 8.345], [2.657, 5.803, 8.605], [1.614, 5.647, 9.851], [7.112, 9.356, 7.663], [8.732, 4.411, 6.458], [4.313, 8.902, 7.842], [8.168, 8.371, 5.43], [0.882, 1.664, 9.512], [2.017, 0.349, 11.685], [10.47, 8.051, 9.872], [4.19, 2.051, 7.981], [7.878, 3.098, 5.965], [6.592, 6.543, 17.357], [3.068, 2.777, 19.737], [8.185, 6.404, 16.064], [7.578, 8.257, 20.518], [0.755, 4.222, 24.569], [7.762, 3.761, 17.478], [4.256, 4.223, 24.569], [0.756, 9.472, 24.57], [9.508, 1.813, 22.56], [5.947, 9.72, 19.125], [4.957, 7.502, 16.866], [7.756, 9.47, 24.569], [7.964, 9.693, 19.083], [4.368, 6.107, 15.237], [5.548, 8.847, 20.847], [4.257, 9.471, 24.57], [2.567, 6.631, 20.276], [6.007, 9.788, 22.75], [6.004, 1.815, 22.56], [9.507, 9.788, 22.749], [6.043, 5.492, 18.944], [5.6, 9.852, 15.161], [9.306, 8.218, 16.578], [2.505, 8.321, 24.14], [4.253, 7.031, 24.507], [0.864, 1.889, 18.599], [9.507, 3.071, 24.142], [8.726, 5.899, 18.595], [4.257, 5.656, 23.039], [7.758, 4.222, 24.57], [7.759, 7.029, 24.51], [4.258, 1.781, 24.517], [9.29, 7.012, 20.294], [2.506, 4.54, 22.751], [9.585, 8.425, 18.829], [7.44, 2.938, 14.895], [9.507, 4.535, 22.747], [6.007, 3.071, 24.143], [9.507, 8.32, 24.141], [9.29, 3.374, 19.951], [0.756, 7.029, 24.514], [4.258, 0.409, 23.044], [2.5, 7.067, 22.556], [3.96, 8.012, 20.244], [0.757, 1.78, 24.516], [8.58, 4.26, 12.728], [2.272, 3.254, 17.786], [9.363, 4.909, 16.713], [2.508, 1.818, 22.562], [4.083, 5.441, 20.975], [9.776, 1.49, 20.199], [2.506, 3.073, 24.144], [0.871, 0.473, 20.866], [6.346, 3.153, 19.978], [4.623, 4.139, 19.594], [6.008, 4.538, 22.752], [6.007, 7.064, 22.558], [2.727, 0.845, 20.033], [1.887, 7.517, 18.535], [0.107, 6.67, 16.43], [1.618, 2.145, 16.17], [7.758, 0.406, 23.042], [0.756, 5.658, 23.04], [6.252, 1.194, 17.111], [0.265, 9.702, 16.529], [7.756, 1.779, 24.512], [0.758, 0.408, 23.043], [7.925, 5.573, 20.936], [7.759, 5.655, 23.04], [9.51, 7.064, 22.558], [6.006, 8.321, 24.14], [2.508, 9.792, 22.753], [6.032, 2.862, 16.532], [7.738, 4.288, 19.531], [6.682, 8.764, 14.259], [1.674, 3.844, 14.407], [3.156, 0.22, 18.262], [1.578, 4.741, 12.4], [2.785, 4.715, 16.161], [9.529, 1.523, 15.497], [4.503, 3.228, 17.667], [5.762, 5.074, 16.178], [4.857, 2.495, 15.036], [4.836, 9.79, 17.272], [7.448, 8.533, 17.379], [0.129, 0.998, 16.859], [8.909, 2.732, 13.906], [9.2, 0.702, 18.321], [2.674, 7.17, 15.7], [4.32, 0.097, 20.984], [0.627, 6.212, 20.787], [10.02, 4.058, 14.979], [4.059, 4.656, 13.791], [2.924, 5.224, 18.699], [3.172, 2.373, 13.029], [8.142, 0.441, 20.724], [1.866, 6.312, 17.148], [0.673, 4.547, 17.614]]}, "structure_after_r2SCAN": {"cell_angstrom": [10.5, 10.5, 30.0], "elements": "Si O Si O O O O O O Si O O O O Si Si O Si O Si O O O O Si O Si Si O O Si O O Si Si Si O O O Si O Si O O O Si Si Si Si O O O O O O O O O O O Si Si O O Si O O Si O O O O Hf O O O O O O O O O O O Hf Hf Hf O Hf O O O O O Hf Hf O O Hf O Hf O O O Hf O O O O Hf Hf O O Hf O O O O Hf Hf O O Hf Hf O O Hf O O Hf O O O Hf Hf O O O Hf O Hf O Hf O Nb Nb Nb Y O O O O O O O Y O Nb Nb O O O O O O O O O Nb O", "tags": "11101010110010101110000110000110000010011010110111100110111000100001110011112122211211121222111221212222121122212221211121121112211112211221222211111111111111111111111111", "positions_angstrom": [[5.439, 9.639, 11.474], [10.285, 0.926, 10.388], [2.562, 9.269, 11.566], [9.895, 1.526, 6.358], [5.887, 2.783, 12.552], [2.95, 8.216, 5.636], [4.029, 9.296, 12.273], [3.954, 6.67, 9.061], [8.637, 1.29, 12.471], [9.094, 0.263, 11.325], [7.539, 0.433, 5.589], [5.524, 9.154, 5.561], [1.411, 8.234, 12.075], [8.316, 4.594, 8.001], [10.385, 8.024, 11.474], [4.426, 3.384, 8.884], [0.691, 2.17, 13.147], [7.261, 4.232, 9.239], [1.674, 2.681, 10.687], [0.412, 2.685, 6.901], [1.203, 8.597, 7.547], [1.874, 0.763, 8.525], [1.94, 2.366, 6.485], [7.7, 5.302, 10.407], [8.955, 5.177, 11.47], [10.326, 4.081, 6.336], [7.068, 9.426, 6.031], [8.041, 10.284, 8.631], [0.317, 2.795, 8.53], [5.442, 8.645, 10.18], [1.919, 1.819, 12.209], [9.375, 7.399, 7.581], [2.1, 6.208, 7.13], [9.219, 7.242, 5.964], [4.06, 9.236, 6.29], [2.875, 1.327, 7.335], [8.584, 8.738, 14.769], [3.12, 4.274, 8.555], [8.546, 5.795, 5.639], [4.659, 3.043, 13.568], [6.692, 9.325, 12.416], [1.636, 7.568, 6.357], [9.581, 6.661, 11.875], [5.764, 4.244, 8.53], [7.115, 2.819, 10.14], [5.854, 2.269, 11.032], [8.265, 1.59, 6.466], [4.153, 8.262, 9.287], [1.18, 4.496, 10.921], [4.505, 2.965, 10.423], [7.926, 10.335, 10.228], [0.289, 7.352, 5.431], [3.415, 0.221, 6.292], [10.104, 4.358, 10.651], [2.847, 8.89, 10.015], [9.588, 9.929, 8.295], [5.894, 7.051, 14.082], [5.508, 0.687, 10.992], [9.609, 9.362, 11.944], [7.849, 1.303, 8.045], [10.303, 8.498, 8.345], [2.657, 5.803, 8.605], [1.618, 5.645, 9.848], [7.112, 9.356, 7.663], [8.732, 4.411, 6.458], [4.313, 8.902, 7.842], [8.168, 8.371, 5.43], [0.892, 1.664, 9.511], [2.048, 0.316, 11.653], [10.499, 8.037, 9.859], [4.19, 2.051, 7.981], [7.878, 3.098, 5.965], [6.771, 6.429, 17.295], [3.246, 2.651, 19.677], [8.353, 6.302, 15.996], [7.764, 8.138, 20.449], [0.916, 4.08, 24.492], [7.92, 3.652, 17.403], [4.418, 4.08, 24.492], [0.917, 9.329, 24.493], [9.669, 1.67, 22.483], [6.126, 9.595, 19.056], [5.14, 7.389, 16.792], [7.917, 9.328, 24.492], [8.138, 9.567, 19.018], [4.529, 6.016, 15.188], [5.727, 8.72, 20.78], [4.419, 9.328, 24.492], [2.74, 6.499, 20.223], [6.168, 9.646, 22.673], [6.166, 1.673, 22.483], [9.669, 9.645, 22.672], [6.204, 5.365, 18.87], [5.732, 9.735, 15.125], [9.468, 8.126, 16.488], [2.667, 8.178, 24.063], [4.414, 6.888, 24.43], [1.026, 1.794, 18.535], [9.668, 2.929, 24.065], [8.878, 5.778, 18.518], [4.418, 5.513, 22.962], [7.92, 4.079, 24.493], [7.92, 6.887, 24.433], [4.419, 1.639, 24.439], [9.462, 6.89, 20.223], [2.667, 4.398, 22.674], [9.753, 8.294, 18.734], [7.55, 2.832, 14.842], [9.669, 4.393, 22.67], [6.168, 2.928, 24.066], [9.669, 8.178, 24.064], [9.461, 3.257, 19.868], [0.918, 6.887, 24.436], [4.419, 0.266, 22.967], [2.662, 6.924, 22.479], [4.174, 7.843, 20.158], [0.919, 1.638, 24.438], [8.64, 4.227, 12.726], [2.44, 3.145, 17.746], [9.528, 4.827, 16.662], [2.67, 1.676, 22.484], [4.243, 5.293, 20.904], [9.935, 1.372, 20.155], [2.668, 2.93, 24.067], [1.019, 0.326, 20.786], [6.515, 3.03, 19.926], [4.801, 4.008, 19.54], [6.169, 4.396, 22.674], [6.169, 6.921, 22.481], [2.882, 0.724, 19.988], [2.062, 7.416, 18.488], [0.269, 6.574, 16.369], [1.766, 2.075, 16.105], [7.919, 0.263, 22.965], [0.917, 5.515, 22.963], [6.414, 1.097, 17.046], [0.406, 9.631, 16.403], [7.918, 1.637, 24.435], [0.919, 0.266, 22.966], [8.099, 5.45, 20.853], [7.92, 5.512, 22.963], [9.671, 6.921, 22.481], [6.168, 8.178, 24.062], [2.669, 9.65, 22.675], [6.192, 2.77, 16.49], [7.901, 4.163, 19.46], [6.803, 8.664, 14.199], [1.806, 3.786, 14.411], [3.312, 0.136, 18.201], [1.669, 4.701, 12.386], [2.966, 4.63, 16.119], [9.677, 1.486, 15.453], [4.662, 3.131, 17.605], [5.933, 4.974, 16.099], [4.977, 2.394, 14.998], [4.985, 9.68, 17.234], [7.619, 8.424, 17.298], [0.282, 0.912, 16.806], [9.038, 2.674, 13.884], [9.378, 0.581, 18.253], [2.83, 7.076, 15.653], [4.469, -0.053, 20.904], [0.791, 6.086, 20.707], [10.152, 4.008, 14.9], [4.175, 4.567, 13.738], [3.067, 5.098, 18.643], [3.256, 2.298, 12.998], [8.307, 0.319, 20.647], [2.028, 6.214, 17.105], [0.839, 4.449, 17.522]]}, "run_times": ["melt and quench of 2 cells with the learned potential PET-MAD, 64 runs (170 atoms): 3,307 to 7,091 s each on 4 vCPUs (AMD EPYC, Intel Xeon).", "r²SCAN relaxation, 127 runs (170 atoms): 112 to 1,051 s each on 16 vCPUs (AMD EPYC, Intel Xeon).", "HSE06 single point, 4 runs (170 atoms): 429 to 949 s each on 16 vCPUs (AMD EPYC, Intel Xeon)."]}